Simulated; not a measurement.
{"formula": "ZrSiS", "space_group": "P4/nmm", "property": "Seebeck coefficient against doping and temperature", "of": {"carriers": "electrons"}, "method": {"name": "Boltzmann equation at a constant relaxation time, on HSE06's bands with spin–orbit coupling, as our own script fitted them to its levels and r²SCAN's", "program": "The DFT code and BoltzTraP2 26.3.1", "known_error": "In our tests on five undoped semimetals at 300 K, it had the wrong sign in two, and missed the measured coefficients by 8 to 79 μV/K, while it gave another, Fe₂VAl, a false gap of about 1 eV. In later tests with the DFT code on ScAs and WSi₂, whose bands overlap by over 1 eV, it had the right signs, and missed their small coefficients by up to 7 μV/K. Our only test on a doped crystal whose bands overlap by over 0.1 eV in r²SCAN was Cu₃SbSe₄, which is really a semiconductor, and there it missed measured coefficients by up to 370 μV/K."}, "notes": ["BoltzTraP2 interpolated the bands from 679 k-points that symmetry leaves distinct, and misses further points near the edges by about 14 meV.", "Each mass is that of one parabolic band with as many electrons and the same conductivity or Seebeck coefficient. Those are of the electrons alone, and count the undoped crystal's own among them.", "The values without an axis are for grains of all orientations side by side.", "While one sign of carrier conducts, the coefficient depends on how the relaxation time changes with energy, and not on its length. The second set of values has scattering in proportion to the density of states, which in doped crystals missed measurements by more, nearly always falling short, and sometimes had the wrong sign. Among undoped semimetals it had the measured sign in CoSi, NbP, NbAs, TaAs and ScAs, but on r²SCAN's bands not in Fe₂VAl.", "Doping only moves the Fermi level in the static crystal's bands, which is crude at 10²¹ per cm³. Phonon drag and polarons are left out, and whether the crystal can be so doped or so heated isn't calculated."], "caution": "Some of these results are doubtful; see the notes after them.", "structure": {"origin_choice": 2, "cell": {"a": 3.549, "c": 8.146}, "sites": [["Zr", "2c", 0.25, 0.25, 0.2684], ["Si", "2a", 0.75, 0.25, 0], ["S", "2c", 0.25, 0.25, 0.6228]], "relaxed_in": "r²SCAN", "starting_structure": "a measured one from the Crystallography Open Database"}, "values": {"seebeck_coefficient_microvolt_per_K": null}, "ground_state": {"method": "r²SCAN", "program": "dft", "energy_above_hull_meV_per_atom": 0, "magnetic_order": "none"}, "notes_on_the_results": {"notes": ["The interpolation misses further points near the edges by about 14 meV, which is more than our check allows. So the figures are only a guide, and aren't counted as this crystal's values.", "The bands are r²SCAN's, corrected by a fit to HSE06's own levels at 63 k-points. Near the edges the fit misses a point that is left out of it by about 8 meV, on average.", "The bands have an overlap of 0.42 eV, against an overlap of 0.38 eV in r²SCAN with spin–orbit coupling. A narrow gap or an overlap can change much with the method, and these results with it.", "Within 0.3 eV of their bottom, the conduction bands have minima at a point near k = (0.17, 0.17, 0.5) (4 valleys), at a point near k = (0.27, 0.07, 0.5) (8 valleys, 0.02 eV higher), at a point near k = (0.19, 0.19, 0.04) (4 valleys, 0.13 eV higher), at a point near k = (0.41, 0, 0) (4 valleys, 0.16 eV higher) and further off at other points. Here k is in the reciprocal axes of the conventional cell. Valleys with a barrier of under 15 meV between them count as one.", "If the real crystal has a gap, even HSE06 may leave it too narrow or closed, since the structure was relaxed without one, which can move the bonds that set it.", "The undoped crystal's own electrons and holes change the coefficient by 10 μV/K or more up to 10²⁰ per cm³ at 300 K, up to 10²¹ at 600 K and up to 10²¹ at 900 K, and the second set's often at heavier doping and lower temperature too. Those values, of which some even have their sign reversed, hang on the overlap, and on giving electrons and holes the same relaxation time.", "The undoped values hang on the overlap, and the coefficient above all on the assumption that electrons and holes have the same relaxation time. At 300 K the two sets disagree even in its sign, so the bands alone don't settle it.", "The highest power factor is sought among the dopings of 10¹⁷ to 10²¹ per cm³ that give the coefficient the carriers' own sign, and leave the Fermi level within 0.5 eV of the overlap. At 600 and 900 K it is still rising at one of those limits. At 300, 600 and 900 K its coefficient is under 100 μV/K in size, so the carriers' own conduction of heat would leave a poor thermoelectric."]}, "run_times": {"this_property": ["r²SCAN+SOC single point with band energies, 10 runs (6 atoms, 486 k-points): from 6 s (bands at 15 k-points) to 17 s (bands at 133 k-points) on 16 vCPUs (AMD EPYC), summing to 1.7 min.", "Gaussian-process model of a hybrid's correction to the bands, 3 runs: 2 s each on 4 vCPUs (AMD EPYC), summing to 6 s.", "HSE06+SOC single point with band energies, 2 runs (6 atoms, 64 k-points, light settings): 48 s (bands at 20 k-points) and 49 s (bands at 28 k-points) on 16 vCPUs (AMD EPYC).", "BoltzTraP2, band interpolation and Boltzmann transport (6 atoms, 7 bands, 679 irreducible k-points): 30 s on 4 vCPUs (AMD EPYC).", "BoltzTraP2, band interpolation and search for valleys (6 atoms, 7 bands, 679 irreducible k-points): 27 s on 4 vCPUs (AMD EPYC).", "Together these used 58 vCPU-minutes."]}}